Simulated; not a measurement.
{"title": "A matched pair for the selective deposition of SiO₂: Si(OH)(OtBu)₃, with BuSH as the inhibitor, on Cu(111) and on SiO₂", "precursor": "Si(OH)(OtBu)₃ [tris(tert-butoxy)(hydroxy)silane]", "inhibitor": "BuSH [butanethiol]", "co-reactant": "H₂O [water]", "series": ["Selective deposition: Si(OH)(OtBu)₃ [tris(tert-butoxy)(hydroxy)silane], after BuSH [butanethiol], on two surfaces. The first is each member in turn, and the second is amorphous SiO₂ with 4.1 OH per nm²", "Selective deposition: each precursor, after BuSH [butanethiol], on two surfaces. The first is bare Cu(111), and the second is amorphous SiO₂ with 4.1 OH per nm²"], "method": "Plane-wave PAW DFT, on periodic slabs. Learned potentials quenched any glass and proposed the poses and paths, and r²SCAN+rVV10 refined the lowest, so it gives the structures, bond lengths and charges. The other functionals' energies are single points on those structures, with hybrids only where the slab has a gap. A lower pose or path may exist, and only a few sorts of first reaction were searched. On a layer those were up to three sorts at what is left of the surface, and one attack on the inhibitor.", "known_errors": "Such calculations failed our test of whether they predict a measured selectivity. A kinetic rule, which we fixed beforehand, turned their energies into a call of growth on one surface, on the other, or with no selectivity. It was right for 22 of 50 published cases (44%), where always saying “no selectivity” is right for 25. Of the 25 selective cases it got 6 and had 3 backwards, and it called 9 of the other 25 selective. Where all the functionals agreed it was right for 19 of 38. On 24 further cases it got 11, as does that same guess. This tests the slabs, the energies and that rule together, and says nothing of any one energy's accuracy. The simpler comparisons of rates that are given here weren't tested themselves, and neither they nor the methods' agreement should be read as a forecast of whether or where a film grows. Each surface is one small, ideal patch, which is taken to stay as it is. A rate is that of the most reactive site that was found, however scarce, so a face with few such sites can seem as reactive as one with many. Steps, grain boundaries, dirt, later reactions, the precursor's decomposition in the gas and the growth of nuclei are left out, so a ratio of first steps' rates isn't a film's selectivity. This method's transition states missed our check against measurements: r²SCAN+rVV10 put 18 of 19, mostly of small molecules on silicon and metals, lower against the gas than experiments do, and was off by 0.38 eV on average (76% of their mean size, or 3.7 decades in a rate at 250 °C), and rev-vdW-DF2 by 0.30 eV (59%). A second check judged r²SCAN+rVV10's mean errors by pass marks that we fixed beforehand. Its measurements are mostly of small molecules, and its desorptions mostly of weakly bound ones, near 200 K. The 55 free-energy barriers to desorption from metals were 22% off, mostly too high, which passes, but is no better than guessing one value for all (rev-vdW-DF2 was 30% off, mostly too low, and misses). Without Au and Ag r²SCAN+rVV10's error is 32%, which would miss. The 31 on bare oxides and graphite were 18% off, which passes (rev-vdW-DF2 was 29% off, and misses). The 20 prefactors of desorption were 1.5 decades off, mostly too high, which only just passes, but is no better than guessing one value for all. The 16 free-energy barriers to a first reaction on metals were 26% off, mostly too low, which misses (rev-vdW-DF2 was 26% off, mostly too low, and misses). The 14 free-energy barriers to a layer's decomposition on metals were 51% off, mostly too high, which misses, and is no better than guessing one value for all (rev-vdW-DF2 was 50% off, and misses). The worst was four times too high, in a perfect layer that left its fragments no free site, and 3 more layers gave no value. The 10 chances that a precursor reacts at a collision were 4.2 decades off, too high in 8, which misses, and is no better than guessing one value for all (rev-vdW-DF2 was 4.0 decades off, too high in 8, and misses). About half of those references are our estimates from the dose that saturates a face, whereas the calculation is for its best site. The 12 chances that H₂ or CH₄ reacts at a collision with a metal were 1.6 decades off, too high in 12, which passes (rev-vdW-DF2 was 1.0 decades off, too high in 10, and passes). The 43 full layers' densities were 27% off, which misses. On metals the outcome was right for 42 of 43 molecules that react on heating, and 18 of 27 that leave whole, which misses. Another 5 of its slowest cases hadn't ended. No rate was checked for a precursor of Mo, Ru or Hf, on a native oxide, or for any precursor on a layer. The SiO₂ slab isn't in its lowest form. The values here count from the slab as it was prepared, unless they say otherwise.", "definitions": "Energies are electronic ones, in eV, with no zero-point term. A binding energy, a top and a reaction energy count from the surface and the molecule apart, and are negative where they lie lower. A reaction's top is its highest saddle, or what stands in for one, and its products may lie higher still. Its barrier is that top above the whole molecule's bound state, as it's given. No barrier was searched between that state and the gas or a path's start, so the desorption barrier is taken as the binding's size. A reaction's values are those of the site where its path was followed, and its product may lie lower at another. A table of the fastest reaction's rates takes each method's own fastest at each temperature. But on a layer each reaction's way in from the gas was followed too, and gives the top where it's the harder step. A layer's loss counts from the intact layer, with any co-reactant apart. It's that of one of the better-held molecules, so a weaker one may go sooner, and the last ones later. A method that has no value for it is given r²SCAN+rVV10's in the fates. Those and the uptakes are a freshly dosed layer's, before any co-reactant. A star marks what is bound to the surface, and ·H a molecule or ligand that has taken up a hydrogen.", "rates": {"about": "Rates are by transition-state theory, from each named method's energies on r²SCAN+rVV10's structures, with a value for each temperature. The spread is the range of the methods' logarithms. rev-vdW-DF2 and optB88-vdW are close kin, so their agreement shows little. Gases are ideal, with their translation, rigid rotation, symmetry number and spin. Calculated vibrations are r²SCAN+rVV10's harmonic ones, of the whole molecule and of the surface's light atoms that it engages. A small imaginary one counts as real, and any under 50 cm⁻¹ is raised to that. Estimated vibrations come from a rule of ours, which turns a gas's rigid motions into soft vibrations and is fitted to calculated ones, so their prefactors are only typical ones. On 919 calculated states, most of them outside that fit, it misses the free energy's thermal part by 12% on average (about 13-fold in a rate at 280 °C), and by far more with bulky ligands, so it's shifted to match a like calculated state where there is one. For a bulky precursor that is bonded or reacting on an insulator's layer, that shift instead comes from fits of ours to how tightly its structure is held, made on about 4,000 calculated states. With each face left out in turn, they miss those states' thermal part by 5% on average (about threefold in a rate at 250 °C). They're less sure in the most crowded states, and at a top that is no saddle. On a conductor's layer the same fits are used, and are less sure, since they were made on insulators. They're corrected there by half of their mean miss on the clean face, for that precursor or else for others. Every site is taken to cover 0.2 nm², to match the calculated one, to ignore its neighbours and to trap each molecule that strikes it while it's empty. Desorption follows from that by detailed balance. “At once” marks a constant over kT/h, about 10¹³ s⁻¹, where this theory fails and no spread is given. A reaction's rate is how fast an unreacted site is converted for good, if that were its only reaction. A product can fall back until its by-product leaves, or until a further step uses it up, which is assumed to take a second. Only the time that a site spends unreacted is counted, so a rate can exceed that step's. A layer's group that leaves as a molecule counts as lost only once it's in the gas. An H atom that splits off an arriving molecule on a metal is assumed not to return. The rate includes the wait for a molecule, so it can't exceed the collisions, and methods that all reach that limit may still differ on the barrier. Tunnelling, other conformers and a weakly bound molecule's free gliding are left out, so the spread isn't the whole error. These are single steps on an ideal face, and not rates of growth.", "celsius": [150, 250, 350], "pressures_Pa": {"precursor": 10, "inhibitor": 100, "co-reactant": 100}}, "surfaces": {"Cu(111)": {"is": "bare Cu(111)", "work_function_eV": {"r²SCAN+rVV10": 4.94}}, "SiO₂": {"is": "amorphous SiO₂ with 4.1 OH per nm²", "note": "This is one patch of 1.5 nm² of one glass, whose sites differ from each other and from other patches'. It has strained small rings, and hollows about 5 Å deep.", "slab's_band_edges_from_the_vacuum_eV": {"r²SCAN+rVV10": {"highest_filled": -8.15, "lowest_empty": -1.93}, "HSE06-D3(BJ)": {"highest_filled": -9.09, "lowest_empty": -1.75}}}}, "precursor_on_the_clean_surfaces": {"Cu(111)": {"cell": "1.48 nm², 108 atoms before the gas, 3×3 k-points and 540 eV", "whole_molecule": {"held_by": "1 bond between its O and the face's Cu", "shortest_distances_Å": {"its O to the face's Cu": 2.11}, "bader_charge_of_the_bound_molecule_e": -0.05, "binding_energy_eV": {"r²SCAN+rVV10": -1.31, "rev-vdW-DF2": -0.94, "optB88-vdW": -1.22, "spread": "0.37 eV (28%)"}, "vibrations": "calculated", "desorption": {"log10_prefactor_per_second_at_250_C": 18.3, "log10_rate_constant_per_second": {"r²SCAN+rVV10": [3.4, 6.3, 8.2], "rev-vdW-DF2": [7.8, 9.9, 11.2], "optB88-vdW": [4.4, 7.1, 8.9], "spread": [4.4, 3.6, 3.0]}}}, "fastest_reaction_by_r²SCAN+rVV10_at_250_C": {"equation": "Si(OH)(OtBu)₃ → C₁₂H₂₇O₄Si* + H*, by O–H scission", "doubts": ["Some of these results are doubtful; see the notes after them."], "sort": "scission of its O–H bond", "lengths_at_its_top_Å": {"O–H, parting": 1.36}, "bader_charge_of_the_gas's_atoms_at_its_end_e": -0.99, "reaction_energy_eV": {"r²SCAN+rVV10": -1.91, "rev-vdW-DF2": -1.18, "optB88-vdW": -1.46, "spread": "0.73 eV (38%)"}, "vibrations": "calculated", "log10_prefactor_per_second_at_250_C": 12.7, "notes_on_the_results": {"doubts": ["Its reaction energy is that of a lower form of the product, to which no way was calculated."]}}, "other_reactions": [{"equation": "Si(OH)(OtBu)₃ → C₁₂H₂₇O₄Si* + H*, by C–H scission", "doubts": ["Some of these results are doubtful; see the notes after them."], "r²SCAN+rVV10": {"reaction_energy_eV": -0.69}, "notes_on_the_results": {"doubts": ["Its reaction energy is that of a lower form of the product, to which no way was calculated."]}}, {"equation": "Si(OH)(OtBu)₃ → Si(OtBu)₃* + OH*", "doubts": ["Some of these results are doubtful; see the notes after them."], "r²SCAN+rVV10": {"reaction_energy_eV": -0.45}, "notes_on_the_results": {"doubts": ["At 250 °C its product mostly falls back.", "Its reaction energy is that of a lower form of the product, to which no way was calculated."]}}]}, "SiO₂": {"cell": "1.45 nm², 101 atoms before the gas, 1×1 k-points and 540 eV", "whole_molecule": {"held_by": "2 hydrogen bonds between its O and the face's H", "shortest_distances_Å": {"its O to the face's H": 1.61}, "bader_charge_of_the_bound_molecule_e": 0.08, "binding_energy_eV": {"r²SCAN+rVV10": -1.54, "rev-vdW-DF2": -1.44, "optB88-vdW": -1.87, "HSE06-D3(BJ)": -1.63, "ωB97M-V": -1.57, "spread": "0.43 eV (28%)"}, "vibrations": "calculated", "desorption": {"log10_prefactor_per_second_at_250_C": 19.8, "log10_rate_constant_per_second": {"r²SCAN+rVV10": [2.5, 5.8, 8.0], "rev-vdW-DF2": [3.6, 6.7, 8.8], "optB88-vdW": [-1.4, 2.7, 5.4], "HSE06-D3(BJ)": [1.4, 4.9, 7.3], "ωB97M-V": [2.2, 5.6, 7.8], "spread": [5.0, 4.0, 3.4]}}}, "fastest_reaction_by_r²SCAN+rVV10_at_250_C": {"equation": "Si(OH)(OtBu)₃ → C₁₂H₂₇O₄Si* + H*, by O–H scission, opening one of the face's Si–O bonds", "doubts": ["Some of these results are doubtful; see the notes after them."], "sort": "scission of its O–H bond", "lengths_at_its_top_Å": {"O–H, parting": 1.16, "O–Si, parting": 1.85, "H–O, forming": 1.24, "O–Si, forming": 1.78}, "bader_charge_of_the_gas's_atoms_at_its_end_e": -0.14, "reaction_energy_eV": {"r²SCAN+rVV10": -1.61, "rev-vdW-DF2": -1.4, "optB88-vdW": -1.84, "HSE06-D3(BJ)": -1.61, "ωB97M-V": -1.69, "spread": "0.44 eV (27%)"}, "vibrations": "calculated", "log10_prefactor_per_second_at_250_C": 12.6, "notes_on_the_results": {"doubts": ["By r²SCAN+rVV10 at 250 °C its product mostly falls back, so its rate rests on the assumed further step, and would be higher if that is quicker.", "Its reaction energy is that of a lower form of the product, to which no way was calculated."]}}, "other_reactions": [{"equation": "O–H* + Si(OH)(OtBu)₃ → O–Si(OH)(OtBu)₂* + tBuOH", "r²SCAN+rVV10": {"reaction_energy_with_the_by_product_in_the_gas_eV": -1.13}}, {"equation": "OH* + Si(OH)(OtBu)₃ → C₁₂H₂₇O₄Si* + H₂O", "r²SCAN+rVV10": {"reaction_energy_with_the_by_product_in_the_gas_eV": -0.79, "the_same_with_the_product_settled_to_a_lower_form_which_the_rates_do_not_use_eV": -0.9}}, {"equation": "O–H* + Si(OH)(OtBu)₃ → O–Si(OtBu)₃* + H₂O", "r²SCAN+rVV10": {"reaction_energy_with_the_by_product_in_the_gas_eV": -1.06}}]}}, "inhibitor_on_the_clean_surfaces": {"Cu(111)": {"cell": "0.88 nm², 64 atoms before the gas, 4×4 k-points and 510 eV", "whole_molecule": {"held_by": "1 bond between its S and the face's Cu", "shortest_distances_Å": {"its S to the face's Cu": 2.34}, "bader_charge_of_the_bound_molecule_e": 0.05, "binding_energy_eV": {"r²SCAN+rVV10": -1.14, "rev-vdW-DF2": -0.9, "optB88-vdW": -1.0, "spread": "0.24 eV (21%)"}, "vibrations": "calculated", "desorption": {"log10_prefactor_per_second_at_250_C": 17.3, "log10_rate_constant_per_second": {"r²SCAN+rVV10": [4.6, 7.0, 8.7], "rev-vdW-DF2": [7.4, 9.3, 10.6], "optB88-vdW": [6.3, 8.4, 9.9], "spread": [2.8, 2.3, 1.9]}}}, "fastest_reaction_by_r²SCAN+rVV10_at_250_C": {"equation": "BuSH → SBu* + H*, by S–H scission", "doubts": ["Some of these results are doubtful; see the notes after them."], "sort": "scission of its S–H bond", "lengths_at_its_top_Å": {"S–H, parting": 1.67}, "bader_charge_of_the_gas's_atoms_at_its_end_e": -0.68, "vibrations": "calculated", "log10_prefactor_per_second_at_250_C": 13.1, "notes_on_the_results": {"doubts": ["Its reaction energy is that of a lower form of the product, to which no way was calculated."]}}, "other_reactions": [{"equation": "BuSH → SH* + C₄H₉*", "doubts": ["Some of these results are doubtful; see the notes after them."], "notes_on_the_results": {"doubts": ["At 250 °C its product mostly falls back.", "Its reaction energy is that of a lower form of the product, to which no way was calculated."]}}]}, "SiO₂": {"cell": "1.45 nm², 101 atoms before the gas, 1×1 k-points and 540 eV", "whole_molecule": {"held_by": "2 hydrogen bonds between its S and the face's H", "shortest_distances_Å": {"its S to the face's H": 2.17}, "bader_charge_of_the_bound_molecule_e": 0.09, "binding_energy_eV": {"r²SCAN+rVV10": -0.94, "rev-vdW-DF2": -0.9, "optB88-vdW": -1.14, "HSE06-D3(BJ)": -1.03, "ωB97M-V": -0.94, "spread": "0.24 eV (26%)"}, "vibrations": "calculated", "desorption": {"log10_prefactor_per_second_at_250_C": 17.4, "log10_rate_constant_per_second": {"r²SCAN+rVV10": [7.6, 9.5, 10.8], "rev-vdW-DF2": [8.1, 9.9, 11.1], "optB88-vdW": [5.2, 7.5, 9.1], "HSE06-D3(BJ)": [6.5, 8.6, 10.0], "ωB97M-V": [7.6, 9.5, 10.8], "spread": [2.9, 2.4, 2.0]}}}, "fastest_reaction_by_r²SCAN+rVV10_at_250_C": {"equation": "OH* + BuSH → SBu* + H₂O", "sort": "condensation of its S–H with the face's O–H group", "lengths_at_its_top_Å": {"S–H, parting": 1.68, "Si–O, parting": 1.74, "H–O, forming": 1.16, "Si–S, forming": 2.47}, "desorption_barrier_of_the_by_product_eV": {"r²SCAN+rVV10": 0.2, "rev-vdW-DF2": 0.06, "optB88-vdW": 0.13, "HSE06-D3(BJ)": 0.06, "ωB97M-V": 0.17, "spread": "0.14 eV (70%)"}, "vibrations": "calculated", "log10_prefactor_per_second_at_250_C": 11.9}, "other_reactions": [{"equation": "BuSH → SBu* + H*, by S–H scission, opening one of the face's Si–O bonds", "notes_on_the_results": {"doubts": ["At 250 °C its product mostly falls back.", "A path with a saddle 0.12 eV lower was passed over, for its poorer product or its other stages."]}}]}}, "inhibitor_layers": {"Cu(111)": {"form": "a layer of C₄H₉S from BuSH, held by S–Cu bonds (BuSH → C₄H₉S* + ½ H₂)", "molecules_in_the_cell": 9, "molecules_per_nm2": 6.1, "height_Å": 7.9, "bonds_to_the_face": {"S–Cu": {"for_each_molecule": 3.0, "mean_Å": 2.31}}, "share_of_the_face_hidden_from_above": 0.97, "widest_opening_from_above_Å": 0.4, "widest_opening_with_one_missing_Å": 2.2, "energy_of_adding_the_first_eV": {"r²SCAN+rVV10": -1.59, "rev-vdW-DF2": -1.2, "optB88-vdW": -1.23, "spread": "0.39 eV (25%)"}, "loss_by_heat": {"equation": "C₄H₉S* → C₄H₉* + S*", "doubts": ["Some of these results are doubtful; see the notes after them."], "reaction_energy_eV": {"r²SCAN+rVV10": 1.39, "rev-vdW-DF2": 1.29, "optB88-vdW": 1.25, "spread": "0.14 eV (10%)"}, "vibrations": "calculated and estimated", "log10_rate_of_crossing_its_top_per_molecule_per_second": {"r²SCAN+rVV10": [-5.1, -1.6, 0.7], "rev-vdW-DF2": [-3.7, -0.5, 1.7], "optB88-vdW": [-3.4, -0.3, 1.9], "spread": [1.7, 1.3, 1.2]}, "notes_on_the_results": {"doubts": ["By r²SCAN+rVV10 at 250 °C its product mostly falls back, so its rate of crossing is an upper limit on its decomposing by this path.", "In C₄H₉S* → C₄H₉* + S* nothing was followed to the gas. Its products lie where the path ended, which may be far above their lowest places. So the molecule may decompose nearly as fast as it crosses that top."]}}, "loss_by_H₂O": {"equation": "C₄H₉S* + H₂O → BuSH + OH*", "doubts": ["Some of these results are doubtful; see the notes after them."], "reaction_energy_with_the_by_product_in_the_gas_eV": {"r²SCAN+rVV10": 1.75, "rev-vdW-DF2": 1.65, "optB88-vdW": 1.76, "spread": "0.11 eV (6%)"}, "the_same_with_the_product_settled_to_a_lower_form_which_the_rates_do_not_use_eV": {"r²SCAN+rVV10": 1.51, "rev-vdW-DF2": 1.42, "optB88-vdW": 1.52, "spread": "0.10 eV (7%)"}, "vibrations": "calculated", "notes_on_the_results": {"doubts": ["A stretch of its way has no located saddle, and a higher one may lie there.", "This is of H₂O's binding. No bound state of the whole molecule was found."]}}}, "SiO₂": {"form": "a layer of C₄H₉S from BuSH, held by S–Si bonds, in place of some of the face's OH (BuSH + OH* → C₄H₉S* + H₂O)", "molecules_in_the_cell": 5, "molecules_per_nm2": 3.4, "height_Å": 3.5, "bonds_to_the_face": {"S–Si": {"for_each_molecule": 1.0, "mean_Å": 2.11}}, "share_of_the_face_hidden_from_above": 0.94, "widest_opening_from_above_Å": 1.6, "widest_opening_with_one_missing_Å": 2.4, "face's_protons_left_in_the_cell": {"O–H": 1}, "energy_of_adding_the_first_eV": {"r²SCAN+rVV10": 0.24, "rev-vdW-DF2": 0.19, "optB88-vdW": 0.06, "HSE06-D3(BJ)": 0.06, "ωB97M-V": 0.2, "spread": "0.18 eV (75%)"}, "notes_on_the_results": {"doubts": ["By r²SCAN+rVV10 this form wouldn't be taken up in 100 s at 100 Pa and then stay for a second, between 100 and 300 °C, so the layer may not form.", "At 200 °C, with the inhibitor at 100 Pa and what it gives off at 0.1 Pa, this layer's free energy is about 1.7 eV a cell above that of the clean face, by r²SCAN+rVV10 and a lone molecule's thermal terms. So it would fill only with more of the inhibitor, or less of that gas."]}}}, "precursor_on_a_full_layer": {"Cu(111)": {"note": "These take the layer as given, though r²SCAN+rVV10 doesn't show it to stay at 350 °C.", "cell": "1.48 nm², with 234 atoms in the slab and its layer, 2×2 k-points and a cutoff of 540 eV", "not_searched": ["The clean face's reaction Si(OH)(OtBu)₃ → Si(OtBu)₃* + OH* wasn't searched here.", "The clean face's reaction Si(OH)(OtBu)₃ → C₁₂H₂₇O₄Si* + H*, by C–H scission wasn't searched here."], "whole_molecule": {"held_by": "no bond or hydrogen bond, going by distances", "shortest_distances_Å": {"its H to an inhibitor's H": 1.91}, "height_of_its_Si_above_the_undisturbed_layer's_highest_heavy_atom_Å": 3.6, "bader_charge_of_the_bound_molecule_e": -0.01, "binding_energy_eV": {"r²SCAN+rVV10": -0.57, "rev-vdW-DF2": -0.52, "optB88-vdW": -0.82, "spread": "0.30 eV (53%)"}, "vibrations": "estimated", "desorption": {"log10_rate_constant_per_second": {"r²SCAN+rVV10": ["at once", "at once", "at once"], "rev-vdW-DF2": ["at once", "at once", "at once"], "optB88-vdW": [11.2, 12.8, "at once"]}}}}, "SiO₂": "It wasn't calculated, since this layer isn't shown to stay at any of these temperatures, by any of the methods."}, "precursor_on_a_layer_with_one_molecule_missing": {"Cu(111)": {"note": "These take the layer as given, though r²SCAN+rVV10 doesn't show it to stay at 350 °C.", "cell": "1.48 nm², with 220 atoms in the slab and its layer, 2×2 k-points and a cutoff of 540 eV", "not_searched": ["The clean face's reaction Si(OH)(OtBu)₃ → Si(OtBu)₃* + OH* wasn't searched here.", "The clean face's reaction Si(OH)(OtBu)₃ → C₁₂H₂₇O₄Si* + H*, by C–H scission wasn't searched here."], "whole_molecule": {"held_by": "no bond or hydrogen bond, going by distances", "shortest_distances_Å": {"its O to an inhibitor's H": 2.44}, "height_of_its_Si_above_the_undisturbed_layer's_highest_heavy_atom_Å": 2.7, "bader_charge_of_the_bound_molecule_e": 0.0, "binding_energy_eV": {"r²SCAN+rVV10": -0.63, "rev-vdW-DF2": -0.56, "optB88-vdW": -0.89, "spread": "0.33 eV (52%)"}, "vibrations": "estimated", "desorption": {"log10_rate_constant_per_second": {"r²SCAN+rVV10": ["at once", "at once", "at once"], "rev-vdW-DF2": ["at once", "at once", "at once"], "optB88-vdW": [10.3, 12.1, "at once"]}}}}, "SiO₂": "It wasn't calculated, since this layer isn't shown to stay at any of these temperatures, by any of the methods."}, "comparison": {"about": "These are calculated steps on ideal slabs, and no forecast of whether or where a film grows, even where the methods agree. A rule that we built on such steps called 22 of 50 published cases of selective deposition rightly (44%), where always saying “no selectivity” gets 25. What follows comes from the same states as the rates above. The precursor's uptake is how often an empty site gains it for at least a second. Where the bound molecule stays that long, every collision is assumed to count, less any that a calculated saddle before that state turns back. Otherwise it's the collisions times the chance of its likeliest reaction that leaves its central atom there. It has a range where a product can fall back or carry that atom off, or where the whole molecule, if it ignored its neighbours, would fill most sites but leaves within a second, as the further step that uses that state up takes a second or no time. Where r²SCAN+rVV10 has a by-product leave within that second, its calculated exit is the further step, and gives no range. By our own criterion the inhibitor stays where a lone molecule takes the layer's form within 100 s at 100 Pa, and then can't return to the gas within a second. A form that loses an H to a metal, or an acidic one to a bare metallic nitride's N or a metal's adsorbed O (whose hop to the metal is assumed), stays instead unless it's over 0.2 eV uphill in free energy, with that H adsorbed or gone as H₂ at 0.1 Pa, and always where we lack the H's energy. The layer is then taken to be complete, unless heat removes one of its molecules, or takes one over the top of a scission on a metal (other than a β hydrogen's), within a second, which may only thin it, and the precursor then has no rate. Nor has it where a form that wouldn't last crosses such a top, or loses one of two fragments other than H, sooner than it returns to the gas. Otherwise, where no form stays the surface is taken to be clean, though a few molecules may still break there, and where only another form does, whose layer wasn't calculated, the precursor has no rate. A layer is full by our own cut-off on what a further molecule gains, and a missing molecule's site is as it was before the inhibitor came. Further bonds, cross-links and reactions of a molecule's leftover ligands are left out, and only a few sorts of loss were searched. A form that has given off a by-product is assumed not to return, though on a hydroxylated oxide it might, by taking a neighbouring OH's proton.", "the_inhibitor's_fate": {"Cu(111)": {"r²SCAN+rVV10": ["stays", "stays", "may decompose"], "rev-vdW-DF2": ["stays", "stays", "may decompose"], "optB88-vdW": ["stays", "stays", "thins or decomposes"]}, "SiO₂": {"r²SCAN+rVV10": ["reacts too slowly to stay", "reacts too slowly to stay", "reacts too slowly to stay"], "rev-vdW-DF2": ["reacts too slowly to stay", "reacts too slowly to stay", "reacts too slowly to stay"], "optB88-vdW": ["reacts too slowly to stay", "reacts too slowly to stay", "reacts too slowly to stay"], "HSE06-D3(BJ)": ["reacts too slowly to stay", "reacts too slowly to stay", "reacts too slowly to stay"], "ωB97M-V": ["reacts too slowly to stay", "reacts too slowly to stay", "reacts too slowly to stay"]}}, "log10_of_the_precursor's_uptake_on_Cu(111)_over_that_on_SiO₂": {"without the inhibitor": {"r²SCAN+rVV10": ["-0.1 to 4.1", "4.2 to 5.6", "3.9 to 5.7"], "rev-vdW-DF2": ["-4.5 to 1.0", "0.8 to 3.1", "0.9 to 2.9"], "optB88-vdW": [-1.5, "-2.3 to 1.6", "0.0 to 1.8"], "spread": [5.6, 6.5, 3.9]}}, "at_250_C": {"the inhibitor": "By r²SCAN+rVV10, on Cu(111) the inhibitor stays, and on SiO₂ it reacts too slowly to stay. On Cu(111) heat breaks up a better-held molecule of the layer in very roughly 10^2 s (C₄H₉S* → C₄H₉* + S*, +1.4 eV), though its fragments lie so high, where its path ended, that they would nearly always rejoin. What that leaves can differ from the calculated gap.", "without the inhibitor": "By r²SCAN+rVV10, on Cu(111) the precursor is taken up by reacting (Si(OH)(OtBu)₃ → C₁₂H₂₇O₄Si* + H*, by O–H scission), at about 10^4 s⁻¹. On SiO₂ the precursor is taken up by reacting (Si(OH)(OtBu)₃ → C₁₂H₂₇O₄Si* + H*, by O–H scission, opening one of the face's Si–O bonds), at about 10^-2 s⁻¹, or at about 10^-1 s⁻¹ if that product, which can fall back, is used up at once. Its calculated uptake is at least tenfold faster on Cu(111) by r²SCAN+rVV10, but left undecided between the two by rev-vdW-DF2 and optB88-vdW. It's over 1 s⁻¹ on both by optB88-vdW."}}, "run_times": {"about": "Measured hours of all the calculations that this pair draws on, most of which other records share. A card is a GPU.", "programs": ["dft", "dft", "PET-MAD-S 1.6.0", "dft-python", "simple-dftd3 1.7"], "r²SCAN+rVV10": {"core_hours": 2311.75}, "rev-vdW-DF2": {"core_hours": 262.58}, "optB88-vdW": {"core_hours": 255.61}, "HSE06-D3(BJ)": {"core_hours": 31.9, "card_hours": 0.09}, "ωB97M-V": {"core_hours": 101.94, "card_hours": 0.15}, "searches, and other runs": {"core_hours": 1110.53, "card_hours": 0.3}}}